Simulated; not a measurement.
{"formula": "Co4ZnGa5", "space_group": "P4/mmm", "property": "magnetic moments under pressure", "method": {"name": "r²SCAN, from cells of slightly less and more volume with the shape and atoms relaxed, at 0 K", "program": "dft", "known_error": "In our tests of r²SCAN on three strongly magnetic metals, the net moment's fall with pressure was within 12% of the measured one in two of them, but three times too small in YFe₂, and in 29 crystals whose d ln m/d ln V was 1 or more, another meta-GGA found no magnetic order in half, and typically differed by a factor of two in the rest."}, "notes": ["The remaining notes are on the crystal's structure and ground state.", "r²SCAN puts the magnetic metals Cr, Fe and Co too low in energy beside many of their compounds, so one that has been made can seem unstable, most of all where that element is among its competing phases.", "r²SCAN can give a metal moments that are too large, or that the real one lacks, and can choose the wrong order."], "caution": "The crystal's structure or ground state is in some doubt; see the notes after the results.", "structure": {"cell": {"a": 2.933, "c": 14.385}, "sites": [["Co", "2g", 0, 0, 0.2079], ["Co", "2g", 0, 0, 0.4039], ["Zn", "1a", 0, 0, 0], ["Ga", "1d", 0.5, 0.5, 0.5], ["Ga", "2h", 0.5, 0.5, 0.1182], ["Ga", "2h", 0.5, 0.5, 0.3084]], "relaxed_in": "r²SCAN", "starting_structure": "a calculated one from the Alexandria database"}, "values": {"log_moment_slope_with_log_volume": 1.64, "hydrostatic_bulk_modulus_GPa": 146}, "ground_state": {"method": "r²SCAN", "program": "dft", "energy_above_hull_meV_per_atom": 89, "magnetic_order": "antiferromagnetic"}, "notes_on_the_results": {"notes": ["With 2% less and more volume (steps of 0.02 in ln V), and the shape and atoms relaxed, in the same magnetic order, the pressure changes by +3.10 and −2.75 GPa, which is a bulk modulus of 146 GPa. Each 1% of volume changes a by 0.28% and c by 0.45%.", "The integral of the spin density's size, which is 0.41 μB per atom, changes by −3.23% when squeezed and by +3.31% when stretched, so d ln m/d ln V is 1.64.", "The remaining notes are on the crystal's structure and ground state.", "The crystal's relaxation moved far from the starting structure."]}, "run_times": {"this_property": ["r²SCAN relaxation in a fixed cell, 7 runs (10 atoms, 864 k-points, spin-polarised): from 32 s (3 steps) to 83 s (4 steps) on 16 vCPUs (Intel Xeon), summing to 6.1 min."]}}